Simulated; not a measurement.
{"formula": "Ta2IrAu", "space_group": "P4/mmm", "property": "optical response and colour of a metal", "method": {"name": "r²SCAN", "program": "dft", "known_error": "In our tests on 21 metals, its reflectance near 633 nm missed the measured one by 4 percentage points in the median, but by 19 to 28 in copper, TiN and AuAl₂, and in an earlier test by 38 in VN."}, "notes": ["The spectrum is that of independent particles, without local fields or spin–orbit coupling. The free electrons' damping isn't calculated, but taken as 0.1 eV. The transitions between bands are smeared by 0.1 eV, and their lifetimes, which would smooth peaks and dips, are left out.", "A reflectance is a flat surface's at normal incidence, and the colour is that of its mirror reflection in daylight. They and ε are means over polarisations. The film is free-standing and has that mean ε, and the sunlight is AM1.5G. The sphere is far smaller than the wavelength, and a value for a range is a mean over photon energy.", "r²SCAN puts the filled d bands of Au too high, so any transitions from them begin too low, in a true metal by some tenths of an eV.", "The lowest plasmon is taken as the first energy at which ε₁ rises through zero with an ε₂ under 2, or under 5 if that zero is sharp. The strongest peak of energy loss can lie far higher. Over 8 eV ε₁ often grazes zero, so the plasmon can be many eV wide, and another zero could have counted. Its energy hasn't been tested against measurement."], "values": {"unscreened_plasma_energy_of_free_electrons_eV": 6.25, "least_unscreened_plasma_energy_over_polarisations_eV": 4.53, "polarisation_of_plasmon_and_onset": "across c", "lowest_plasmon_eV": 14.4, "interband_onset_eV": null, "reflectance_percent": {"450 nm": 52, "550 nm": 52, "633 nm": 55, "650 nm": 56}, "permittivity_at_633_nm": {"ε1": -1.4, "ε2": 20}, "interband_ε2": {"0.5 eV": 55, "0.75 eV": 37, "1 eV": 32, "1.25 eV": 26, "1.5 eV": 22, "2 eV": 19, "3 eV": 15, "5 eV": 12}, "plasmonic_quality_−ε1/ε2_at_633_nm": 0.07, "colour_CIELAB": {"L*": 78, "a*": 1, "b*": 1, "C*": 1}, "sunlight_absorbed_by_an_opaque_piece_percent": 39, "daylight_through_a_10_nm_film_percent": 23, "width_of_hyperbolic_range_eV": 0.0, "absorption_of_a_small_sphere_in_water_um2_per_um3": {"400 to 700 nm": 14, "700 to 1350 nm": 4.9}, "mean_interband_ε2_from_800_to_2500_nm": 32}, "structure": {"cell": {"a": 2.849, "c": 8.156}, "sites": [["Ta", "2g", 0, 0, 0.2347], ["Ir", "1c", 0.5, 0.5, 0], ["Au", "1d", 0.5, 0.5, 0.5]], "relaxed_in": "r²SCAN", "starting_structure": "a calculated one from the Alexandria database"}, "ground_state": {"method": "r²SCAN", "program": "dft", "energy_above_hull_meV_per_atom": 69, "magnetic_order": "none"}, "notes_on_the_results": {"notes": ["The free electrons' plasma energy is 6.25 eV (7.0 across c and 4.5 along c). The plasmon is given for light polarised across c, where the crystal conducts best. That polarisation's ε₁ first rises through zero at 3.00 eV, but with an ε₂ of 16 that is too damped to count as a plasmon. The lowest zero that is sharp, or has little loss, is the plasmon at 14.40 eV.", "For light polarised across c, the ε₂ of the transitions between bands is already over 1 at 0.3 eV, the lowest energy that is looked at, so no onset is given. A clear window, in which it stays under 1 just above the plasmon, is looked for only where the plasmon lies under 5 eV.", "At 633 nm, by axis, ε is −3.9 + 21i across c and 3.5 + 19i along c. Depending on the polarisation, it reflects 58% across c and 50% along c, a contrast of 8 points.", "The absorption of a small sphere of it in water has no strong, clear peak between 0.5 and 5 eV, but rises to 40 μm² per μm³ by 5 eV. The sphere's plasmon needs ε₁ near −3.5 and a small ε₂.", "From 0.92 eV to 3.00 eV, ε₁ is negative for one polarisation and positive for another, and that is the widest of several such stretches. But to count as hyperbolic it has to be larger in size than ε₂ in both, and no such range is 0.05 eV wide. Within that stretch it comes nearest at 1.64 eV, where ε is −8.3 + 20i across c and 5.2 + 21i along c."]}, "run_times": {"this_property": ["r²SCAN single point with independent-particle optics (4 atoms, 864 k-points, 432-point k-mesh for the optics, 69 bands, k·p interpolation between the k-points): 19 s on 4 vCPUs (AMD EPYC)."]}}